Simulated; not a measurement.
{"formula": "FePS3", "space_group": "C2/m", "property": "relaxed structure and ground state", "method": {"name": "B3LYP", "program": "dft", "in_general": "The crystal is relaxed with density functional theory in a plane-wave PAW code, using B3LYP, a hybrid functional that was fitted to molecules, with a fifth of exact exchange, with spin. DFT starts from a learned potential's guess (PET-MAD or PET-OMat) where that lies near the starting structure, and from the starting structure too where the guess goes far. A few collinear magnetic orders are tried wherever a moment survives, and the relaxation keeps the starting symmetry unless such an order lowers it. All this is at 0 K, for perfectly ordered crystals, without zero-point energy, spin–orbit coupling, a Hubbard U or long-range dispersion forces. Here r²SCAN relaxes each crystal first and searches its magnetic orders. B3LYP then relaxes it again on a coarser k-mesh, and its energy is corrected to the usual mesh by the change that r²SCAN shows between the two. In HSE06, where we tested it, that leaves an error of about 2 meV per atom in an insulator, and up to 20 in a metal. Where both functionals give a crystal no moments and a gap of over 0.15 eV, and r²SCAN shows that the coarser mesh displaces its structure, that is corrected in the same way."}, "caution": "Some of these results are doubtful; see the notes after them.", "values": {"volume_Å3_per_atom": 35.43, "density_g_per_cm3": 1.72, "formation_energy_eV_per_atom": -0.497, "band_gap_eV": 2.87, "least_direct_gap_eV": 2.87, "magnetic_order": "antiferromagnetic", "net_spin_moment_μB_per_formula_unit": 0.0, "largest_atomic_spin_moment_μB": 3.53}, "structure": {"cell": {"a": 6.069, "b": 10.54, "c": 11.362, "beta": 102.82}, "sites": [["Fe", "4g", 0, 0.1695, 0], ["P", "4i", 0.4603, 0, 0.9008], ["S", "4i", 0.2322, 0, 0.144], ["S", "8j", 0.2226, 0.3369, 0.1451]], "relaxed_in": "B3LYP", "starting_structure": "a measured one from the Crystallography Open Database", "before_relaxation": {"space_group": "C2/m", "cell": {"a": 5.934, "b": 10.28, "c": 6.772, "beta": 107.2}, "sites": [["Fe", "4g", 0, 0.1672, 0], ["P", "4i", 0.4429, 0, 0.8292], ["S", "4i", 0.2508, 0, 0.2474], ["S", "8j", 0.2481, 0.3341, 0.2479]]}}, "measured": ["The calculation began from the structure of COD 1527654 (Klingen et al., Zeitschrift für anorganische und allgemeine Chemie 401, 97, 1973)."], "notes_on_the_results": {"notes": ["Relaxed FePS₃: space group C2/m, 10 atoms in the primitive cell, 35.43 Å³ per atom, 1.72 g/cm³", "Neighbours: Fe has 6 S (2 at 2.58 and 4 at 2.61 Å) [FeS₆ octahedron, angles 85 to 96°]. P has 3 S (1 at 2.04 and 2 at 2.05 Å) and 1 P at 2.20 Å. S1 has 1 P at 2.04 Å and 2 Fe at 2.61 Å. S2 has 1 P at 2.05 Å and 2 Fe at 2.58 and 2.61 Å. The shortest Fe–Fe distance is 3.48 Å.", "The strongest bonds, judged by their lengths, form layers.", "DFT ends in this structure both from the starting structure and from a learned potential's guess. Those two relaxations were in r²SCAN, from whose result B3LYP went on.", "Formation energy: −0.497 eV per atom, from ferromagnetic bcc Fe (space group Im-3m), black P (space group Cmce; measured enthalpies usually start from red P or else from white P, which lies higher) and orthorhombic S₈ (space group Fddd).", "Magnetism: antiferromagnetic, with no net moment. Spins are opposed in half of the Fe–Fe pairs at 3.48 Å and in none at 3.57 Å. The spins form (110) layers 1.8 to 3.4 Å apart, two up and two down. The moments within atomic spheres, whose radii are about 0.4 of each atom's shortest bond and so grow with it, are Fe ±3.53; S1 ±0.04; S2 ±0.04 and 0.00 μB. r²SCAN searched the magnetic orders from 13 collinear starts, and its best with opposed spins was then relaxed in B3LYP, as were parallel spins. In B3LYP it lies 27 meV per Fe below them, give or take 20 on these k-meshes. So that difference isn't given as the energy between orders. In r²SCAN itself, the best order with opposed spins lies 26 meV per Fe below parallel spins.", "This order strains the crystal by up to 0.3% and shifts atoms by up to 0.05 Å, which is averaged out in the structure above. Before that averaging, Fe has 6 S (2 at 2.57, 2 at 2.59 and 2 at 2.64 Å).", "r²SCAN had relaxed the crystal to 20.32 Å³ per atom.", "Band gap (B3LYP): 2.87 eV, direct. That is in the zone of the magnetic cell, which is twice as large as the crystal's primitive cell and folds its bands. On this structure r²SCAN's gap is 0.59 eV, and direct."], "on_the_method": {"caveats": ["Its layers, chains or molecules are all but unbound in this functional, so its volume probably depends on where the relaxation stopped."]}}, "run_times": {"this_calculation": ["r²SCAN single point, 3 runs (10 atoms): from 8 s (180 k-points, light settings) to 21 s (48 k-points, spin-polarised) on 4 vCPUs, summing to 49 s.", "r²SCAN single point, 17 runs (spin-polarised): from 6 s (20 atoms, 96 k-points, light settings) to 36 s (20 atoms, 90 k-points, light settings) on 16 vCPUs, summing to 4.8 min.", "r²SCAN relaxation, 3 runs (10 atoms, spin-polarised): from 2.5 min (80 k-points, 12 steps) to 3.1 min (200 k-points, 13 steps) on 16 vCPUs, summing to 8.3 min.", "r²SCAN relaxation, 7 runs (spin-polarised): from 8 s (10 atoms, 48 k-points, 9 steps) to 74 s (20 atoms, 120 k-points, 9 steps) on 16 vCPUs, summing to 4.2 min.", "r²SCAN single point, 8 runs (spin-polarised): from 8 s (10 atoms, 192 k-points, light settings) to 59 s (10 atoms, 180 k-points, light settings) on 16 vCPUs, summing to 3.4 min.", "B3LYP single point, 4 runs (20 atoms, spin-polarised): from 22 s (12 k-points) to 2.5 min (16 k-points) on 32 vCPUs, summing to 5.9 min.", "PBEsol+U single point, 6 runs (20 atoms, spin-polarised): from 6 s to 17 s (both of those: 8 k-points) on 4 vCPUs, summing to 80 s.", "PBEsol+U search for the lowest filling of the orbitals, 3 runs (20 atoms, spin-polarised, light settings): from 34 s (8 k-points) to 7.2 min (6 k-points) on 4 vCPUs, summing to 9.1 min.", "B3LYP single point, 3 runs (20 atoms, spin-polarised): from 6.6 min (32 k-points) to 24 min (16 k-points) on 32 vCPUs, summing to 45 min.", "B3LYP relaxation, 5 runs (20 atoms, spin-polarised): from 53 s (16 k-points, 2 steps) to 20 min (32 k-points, 22 steps) on 32 vCPUs, summing to 65 min.", "r²SCAN single point with band energies, 2 runs (20 atoms, 54 k-points, spin-polarised): 22 s (bands at 37 k-points) and 48 s (bands at 117 k-points) on 16 vCPUs (AMD EPYC).", "B3LYP single point with band energies (20 atoms, 12 k-points, bands at 3 k-points, spin-polarised): 57 s on 32 vCPUs (Intel Xeon).", "Together these used 68 vCPU-hours."]}}